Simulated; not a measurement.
{"formula": "Ti4W2In3C3", "space_group": "C2/c", "property": "Bader charges", "method": {"name": "r²SCAN, with Bader's analysis of the density", "program": "our DFT code", "known_error": "In our tests on over 100 crystals, our DFT code's and VASP's mean charges of an element differed by 0.01 e in the median, and by about 0.3 e at most, in perchlorates, where our DFT code's match a calculation with all the electrons."}, "notes": ["A Bader charge is not an oxidation state: in a salt it's usually smaller, and in an alloy it also counts how the atoms share the space.", "Our own script averages the atoms' charges, and gives any maximum of the density on a bond between two like atoms of a non-metal or metalloid to those atoms.", "Electrons between the atoms, as in an electride, count as an atom's unless the density has a maximum there.", "The values leave out spin–orbit coupling."], "values": {"mean_charges_e": {"Ti": 1.47, "W": 0.76, "In": -0.56, "C": -1.9}, "mean_basin_volumes_Å3": {"Ti": 9.9, "W": 16.4, "In": 22.8, "C": 11.7}}, "structure": {"cell": {"a": 9.287, "b": 5.375, "c": 14.423, "beta": 102.39}, "sites": [["Ti", "8f", 0.1104, 0.0788, 0.0829], ["Ti", "8f", 0.2203, 0.087, 0.4171], ["W", "8f", 0.0612, 0.4133, 0.9227], ["In", "4e", 0, 0.908, 0.25], ["In", "8f", 0.1624, 0.4208, 0.249], ["C", "4c", 0.25, 0.25, 0], ["C", "8f", 0.0835, 0.2497, 0.5]], "relaxed_in": "r²SCAN", "starting_structure": "a calculated one from the Open Quantum Materials Database"}, "ground_state": {"method": "r²SCAN", "program": "our DFT code", "energy_above_hull_meV_per_atom": 60, "magnetic_order": "none"}, "run_times": {"this_property": ["Our DFT code, r²SCAN single point with Bader charges (24 atoms, 243 k-points): 51 s on 16 vCPUs (Intel Xeon)."]}}